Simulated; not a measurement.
{"formula": "NiCu5", "space_group": "Cm", "property": "relaxed structure and formation energy", "method": {"name": "r²SCAN", "program": "dft", "known_error": "On alloys and other crystals with few anions or none in our tests, it missed measured formation enthalpies by 0.05 eV per atom and volumes by 1.5% on average. Its competing phases and elements may have used any of our builds. Put on one zero, their energies agreed within 0.13 meV per atom in nine of ten, but about one magnetic run in fifty ended in another state."}, "notes": ["A learned potential took the relaxation's first steps, and DFT finished it. No distortion of lower symmetry was looked for, except any that an order of spins or orbitals brings, so the crystal may be unstable against one.", "The hull is built from a list of measured and predicted phases of these elements, in the same method. Most of those were relaxed by a learned potential and then loosely by DFT, which in a few left the potential's cell as it was.", "In our tests the cohesive energies of 22 transition metals missed by 0.4 eV per atom on average, and a compound carries its elements' errors in proportion.", "The states at the Fermi level are averaged over about 0.1 eV.", "A label such as Cu1 counts that element's sites, in the structure's order.", "The formation energy is relative to ferromagnetic fcc Ni and fcc Cu."], "values": {"formation_energy_eV_per_atom": 0.028, "energy_above_hull_meV_per_atom": 28, "cohesive_energy_eV_per_atom": 3.99, "band_gap_eV": 0.0, "states_at_fermi_level_per_eV_per_atom": 0.45, "unenhanced_sommerfeld_coefficient_mJ_per_K2_per_mol_of_atoms": 1.06, "density_g_per_cm3": 9.26, "volume_Å3_per_atom": 11.24, "magnetic_order": "none", "dimensions_of_bonding": 3, "is_polar": true, "nearest_neighbours_Å": {"Ni–Cu": 2.49, "Cu–Cu": 2.5}, "neighbours": {"Ni": "10 Cu at 2.49 to 2.54 Å and 2 Ni at 2.51 Å [anticuboctahedron]", "Cu1": "11 Cu at 2.50 to 2.54 Å and 1 Ni at 2.51 Å [anticuboctahedron]", "Cu2": "2 Ni at 2.49 Å and 10 Cu at 2.51 to 2.55 Å [anticuboctahedron]", "Cu3": "10 Cu at 2.50 to 2.55 Å and 2 Ni at 2.50 Å [anticuboctahedron]", "Cu4": "2 Ni at 2.49 Å and 10 Cu at 2.50 to 2.54 Å [anticuboctahedron]", "Cu5": "9 Cu (5 at 2.50, 2 at 2.51 and 2 at 2.52 Å) and 3 Ni (2 at 2.51 and 1 at 2.54 Å) [anticuboctahedron]"}, "lowest_mixture_of_other_formulas": [{"formula": "Cu", "share_of_atoms": 0.833}, {"formula": "Ni", "share_of_atoms": 0.167}], "energy_above_that_mixture_meV_per_atom": 28}, "structure": {"cell": {"a": 9.334, "b": 2.513, "c": 5.981, "beta": 105.84}, "sites": [["Ni", "2a", 0, 0, 0], ["Cu", "2a", 0.055, 0, 0.6115], ["Cu", "2a", 0.3344, 0, 0.6689], ["Cu", "2a", 0.3892, 0, 0.2741], ["Cu", "2a", 0.6657, 0, 0.331], ["Cu", "2a", 0.7206, 0, 0.9439]], "relaxed_in": "r²SCAN", "before_relaxation": {"source": "a calculated one from the Alexandria database", "space_group": "Cm", "cell": {"a": 9.428, "b": 2.554, "c": 6.064, "beta": 105.81}, "sites": [["Ni", "2a", 0, 0, 0], ["Cu", "2a", 0.0552, 0, 0.6118], ["Cu", "2a", 0.3346, 0, 0.6685], ["Cu", "2a", 0.3895, 0, 0.2742], ["Cu", "2a", 0.6658, 0, 0.3312], ["Cu", "2a", 0.7208, 0, 0.944]]}}, "notes_on_the_results": {"notes": ["Another structure of this formula, one from Alexandria in space group Cmmm, lies 14 meV per atom below the crystal. That structure has a formation energy of 0.014 eV per atom and 11.2 Å³ per atom, and is listed with 6 atoms in its primitive cell. On its own mesh of k-points, that structure's gap is zero in r²SCAN.", "No lower state came from starting with parallel or opposed spins."]}, "run_times": {"relaxation_and_ground_state": ["The learned potential PET-OMat, first guess at the structure, which DFT may not use (6 atoms): 6 s on 4 vCPUs (AMD EPYC).", "r²SCAN single point, 7 runs (6 atoms): from 20 s (120 k-points, spin-polarised) to 69 s (1,536 k-points) on 4 vCPUs (Intel Xeon), summing to 5.0 min.", "r²SCAN single point, 4 runs (12 atoms, spin-polarised, light settings): from 28 s (300 k-points) to 46 s (240 k-points) on 16 vCPUs (Intel Xeon), summing to 2.4 min.", "r²SCAN relaxation, 2 runs (6 atoms, 6 steps): 23 s (648 k-points) and 39 s (1,536 k-points) on 16 vCPUs (Intel Xeon).", "r²SCAN single point with band energies (6 atoms, 768 k-points, bands at 873 k-points): 21 s on 16 vCPUs (Intel Xeon).", "Together these used 81 vCPU-minutes."]}}